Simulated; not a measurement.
{"formula": "AgCoScF6", "space_group": "P-31c", "property": "relaxed structure and formation energy", "method": {"name": "r²SCAN+U (U = 2.3 eV on Co)", "program": "dft", "known_error": "On oxides and halides with a U in our tests, it missed measured formation enthalpies by 0.03 eV per atom and volumes by 1% on average. Its competing phases and elements may have used any of our builds. Put on one zero, their energies agreed within 0.13 meV per atom in nine of ten, but about one magnetic run in fifty ended in another state."}, "notes": ["A learned potential took the relaxation's first steps, and DFT finished it. No distortion of lower symmetry was looked for, except any that an order of spins or orbitals brings, so the crystal may be unstable against one.", "The hull is built from a list of measured and predicted phases of these elements, in the same method. Most of those were relaxed by a learned potential and then loosely by DFT, which in a few left the potential's cell as it was.", "The energies of the metals with a U, and of O₂, F₂ and Cl₂, each have a shift that is fitted to measured formation enthalpies.", "In our tests on fluorides of Cr and Co, the method favoured the metal's higher valence by about 0.2 eV per metal atom, which bears on the energy above the hull.", "The formation energy is relative to fcc Ag, Co's fitted energy, hcp Sc (ferromagnetic in r²SCAN, unlike the real metal; the moments lower that metal by about 40 meV per Sc atom) and F₂'s fitted energy.", "Our list of phases has no other structure of this formula, so none was compared.", "In our tests on five chlorides and bromides, the gap in r²SCAN with a U was up to 1.5 eV too narrow. We have tested no fluoride, whose gap may be several eV too narrow.", "r²SCAN+U can choose the wrong magnetic order, or give one to a crystal that really has none."], "caution": "Some of these results are doubtful; see the notes after them.", "values": {"formation_energy_eV_per_atom": -2.898, "energy_above_hull_meV_per_atom": 54, "band_gap_eV": 3.27, "gap_is_direct": false, "least_direct_gap_eV": 3.33, "density_g_per_cm3": 4.18, "volume_Å3_per_atom": 14.37, "magnetic_order": "ferromagnetic", "kind_of_order_is_decided_in_this_method": false, "net_moment_μB_per_formula_unit": 3.0, "dimensions_of_bonding": 3, "is_polar": false, "nearest_neighbours_Å": {"Sc–F": 2.03, "Co–F": 2.05, "Ag–F": 2.46}, "neighbours": {"Ag": "6 F at 2.46 Å [AgF₆ octahedron]", "Co": "6 F at 2.05 Å [CoF₆ octahedron, angles 78 to 95°]", "Sc": "6 F at 2.03 Å [ScF₆ octahedron, angles 79 to 95°]", "F": "1 Sc at 2.03 Å, 1 Co at 2.05 Å (Sc–F–Co 101°) and 1 Ag at 2.46 Å"}, "shortest_distances_of_other_pairs_Å": {"Co–Sc": 3.15}, "lowest_mixture_of_other_formulas": [{"formula": "Ag2ScF5", "space_group": "Pnma", "share_of_atoms": 0.444, "formation_energy_eV_per_atom": -2.734, "structure_is_by_analogy": true}, {"formula": "CoF2", "space_group": "P4_2/mnm", "share_of_atoms": 0.333, "formation_energy_eV_per_atom": -2.363, "structure_is_from": "the Materials Project"}, {"formula": "ScF3", "space_group": "Pm-3m", "share_of_atoms": 0.222, "formation_energy_eV_per_atom": -4.272, "structure_is_from": "the Materials Project"}], "energy_above_that_mixture_meV_per_atom": 54}, "structure": {"cell": {"a": 5.462, "c": 10.009}, "sites": [["Ag", "2b", 0, 0, 0], ["Co", "2c", "1/3", "2/3", 0.25], ["Sc", "2d", "2/3", "1/3", 0.25], ["F", "12i", 0.0033, 0.3685, 0.6434]], "relaxed_in": "r²SCAN+U (U = 2.3 eV on Co)", "before_relaxation": {"source": "a calculated one from the Alexandria database", "space_group": "P-31c", "cell": {"a": 5.514, "c": 10.334}, "sites": [["Ag", "2b", 0, 0, 0], ["Co", "2c", "1/3", "2/3", 0.25], ["Sc", "2d", "2/3", "1/3", 0.25], ["F", "12i", 0.003, 0.3698, 0.6453]]}}, "notes_on_the_results": {"notes": ["The lowest orders that were compared lie within 1 meV per magnetic atom of each other, so in this method the crystal would order only below about 10 K, if at all, unless other pairs of spins couple more strongly.", "Through its 6 F, Ag shares corners with 6 Co and 6 Sc. Through its 6 F, Co shares edges with 3 Sc, and corners with 6 Ag. Through its 6 F, Sc shares edges with 3 Co, and corners with 6 Ag.", "The magnetic order is undecided, since the lowest states are too close to rank with confidence.", "The gap depends on the order: in r²SCAN+U and on the same k-points, another state, with opposed spins and no net moment, has a gap that is 0.09 eV wider.", "Occupations of the d shells' natural orbitals, out of 1 for each spin, with U = 2.3 eV on Co: Co, majority 1.00 × 5 and minority 1.00 × 2, 0.09 × 2, 0.03.", "The electrons with a U may settle in several states, and this is the lowest that a search found in this cell.", "The band gap runs from the top of the valence bands at M in the minority spin to the bottom of the conduction bands at Γ in the other. The least direct gap within one spin lies at Γ."]}, "run_times": {"relaxation_and_ground_state": ["The learned potential PET-OMat, first guess at the structure, which DFT may not use (18 atoms): 9 s on 4 vCPUs (AMD EPYC).", "r²SCAN+U single point, 9 runs (18 atoms, spin-polarised): from 11 s (32 k-points, light settings) to 22 s (48 k-points, light settings) on 4 vCPUs (AMD EPYC), summing to 2.3 min.", "r²SCAN+U single point, 6 runs (spin-polarised): from 12 s (18 atoms, 196 k-points) to 26 s (36 atoms, 48 k-points, light settings) on 16 vCPUs (AMD EPYC), summing to 98 s.", "r²SCAN+U search for the lowest filling of the orbitals, 2 runs (18 atoms, 12 k-points, spin-polarised, light settings): 12 to 69 s each on 4 vCPUs (AMD EPYC).", "r²SCAN+U relaxation (18 atoms, 48 k-points, spin-polarised, 7 steps): 15 s on 16 vCPUs (AMD EPYC).", "r²SCAN+U single point (18 atoms, 48 k-points, light settings): 16 s on 4 vCPUs (AMD EPYC).", "r²SCAN+U single point with band energies, 2 runs (18 atoms, 196 k-points, spin-polarised): 19 s (bands at 36 k-points) and 19 s (bands at 9 k-points) on 16 vCPUs (AMD EPYC).", "Together these used 57 vCPU-minutes."]}}